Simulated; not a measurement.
{"formula": "Ac2GeAt2", "space_group": "R-3m", "property": "refractive index and optical absorption", "method": {"name": "r²SCAN+rVV10 by independent particles, moved to HSE06's gap, without excitons, local fields, phonons or spin–orbit coupling", "program": "dft", "known_error": "In our tests on 54 crystals with direct gaps over 1.2 eV, it missed the refractive index measured below the gap by 3% on average, while Abbe numbers were about a quarter too high, and absorption near the edge was often only half the measured."}, "notes": ["Local fields would lower the index and the absorption most for light polarised perpendicular to its layers. In our tests on four layered semiconductors, that index less the one within the layers was 0.2 to 0.6 too high, so a large birefringence may be half the real one, and a small one many times too small or of the wrong sign. If p, d or f levels of At form a band edge, spin–orbit coupling mixes them, which can brighten a weak or forbidden transition, though not one that parity forbids, and can shrink the spread between polarisations.", "The onsets share the error of HSE06's gap. We have no test against measurement on compounds of Po or At, and in our tests on 56 of Tl, Pb or Bi, HSE06 without spin–orbit coupling missed the measured gap by 0.5 eV on average, and was usually too wide.", "Coordinates of k are in the reciprocal axes of the conventional cell.", "The remaining notes are on the crystal's structure and ground state.", "Nearly all the compounds of At from which the hull is built are copies of like elements' compounds, so a missing competing phase is likelier than usual.", "Spin–orbit coupling, left out unless a result names it, is strong in At. In our r²SCAN tests it raised four astatides' formation energies by 0.2 eV per At atom, lowered KAtF₄'s by as much, and narrowed the astatides' gaps by up to 0.9 eV.", "With spin–orbit coupling a gap in r²SCAN+rVV10 is usually too narrow, so it needn't be nearer the real one than the gap without."], "caution": "Some of these results are doubtful; see the notes after them.", "values": {"refractive_index_at_long_wavelengths": 3.15, "electronic_permittivity": 9.91, "refractive_index_at_589_nm": 2.5, "refractive_index_at_589_nm_by_polarisation": {"across c": 2.19, "along c": 3.05}, "birefringence_at_long_wavelengths": 0.526, "birefringence_at_589_nm": 0.855, "abbe_number": null, "onset_of_direct_absorption_at_1_per_μm_eV": 0.85, "onset_above_band_gap_eV": 0.0, "onset_of_direct_absorption_at_10_per_μm_eV": 0.9, "direct_absorption_at_589_nm_per_μm": 18, "efficiency_of_an_ideal_solar_cell_0.5_μm_thick_by_direct_absorption_percent": 27.4}, "structure": {"cell": {"a": 4.665, "c": 33.914}, "sites": [["Ac", "6c", 0, 0, 0.3841], ["Ge", "3a", 0, 0, 0], ["At", "6c", 0, 0, 0.2162]], "relaxed_in": "r²SCAN+rVV10", "starting_structure": "a guess, made by putting other elements into another crystal's structure, with its cell estimated from like compounds, by learned potentials and a fit to DFT's volumes"}, "ground_state": {"method": "r²SCAN+rVV10", "program": "dft", "energy_above_hull_meV_per_atom": 0, "magnetic_order": "none"}, "notes_on_the_results": {"notes": ["Every transition is moved up by 0.19 eV, which makes the least direct gap 0.85 eV, as in HSE06. That is also its band gap.", "The transition across r²SCAN+rVV10's least direct gap, at the zone-boundary point k = (0.5, 0, 0.5), is weak: its Kane energy 2|p|²/m is 0.84 eV, as a mean over polarisations (1.3 across c and 0.00 along c). No transition at that point up to 3.0 eV higher has a mean Kane energy of 1 eV. But absorption is strong just above that gap, so the transition across the least direct gap doesn't describe the edge.", "Some polarisation reaches 1 per μm at 0.85 eV, and at 1.05 eV all of them do, a spread of 0.20 eV. By axis, it is first reached at 0.85 eV across c and 1.05 eV along c.", "Up to 8 eV, the mean ε₂, smoothed by 0.1 eV, has peaks of 8.0 at 1.0 eV, 4.5 at 2.0 eV, 9.2 at 4.8 eV and 9.1 at 5.5 eV.", "Light of 589 nm lies above the direct gap, so the index there is the real part of a complex one, which we haven't tested and which can change fast with the wavelength. The mean index doesn't rise from 656 nm to 486, where it is 2.82 and 2.30, so it has no Abbe number.", "Sunlight (AM1.5G) offers 52.2 mA/cm² above the band gap of 0.85 eV, of which a film 500 nm thick on a mirror, with no reflection at its front, absorbs 52.2. With only the radiative loss of a perfect absorber with that gap, a film's efficiency would be 27.4%.", "Spin–orbit coupling, which is left out, narrows the least direct gap by 0.15 eV, and may move the onsets by as much.", "The remaining notes are on the crystal's structure and ground state.", "At its size, the gap in r²SCAN+rVV10 is typically 20 to 40% too narrow, by our tests, and can be under half the real one."]}, "run_times": {"this_property": ["HSE06 single point with band energies (5 atoms, 100 k-points, bands at 3 k-points): 49 s on 32 vCPUs (Intel Xeon).", "r²SCAN+rVV10 single point with independent-particle optics, 2 runs (5 atoms, 200 k-points): 40 s (1 k-point for the optics, 34 empty bands) and 5.2 min (60 empty bands, k·p interpolation between the k-points) on 4 vCPUs (Intel Xeon).", "Together these used 50 vCPU-minutes."]}}